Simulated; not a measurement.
{"formula": "BaAu2(SO4)4", "space_group": "C2/m", "property": "band gap under pressure", "method": {"name": "r²SCAN, from cells of slightly less and more volume with the shape and atoms relaxed, at 0 K", "program": "dft", "known_error": "In our tests of r²SCAN on nine mostly stiff crystals without moments, the gap's dE/d ln V was on average 1.0 eV from the measured one and its dE/dP 7 meV per GPa, though a soft crystal's error per GPa can be many times that."}, "notes": ["The slopes leave out spin–orbit coupling, which can change them.", "The remaining notes are on the crystal's structure and ground state.", "In our tests on compounds of Rh, Ir, Pd, Pt or Au with oxygen or a halogen, the gap in r²SCAN was typically 30 to 50% narrower than HSE06's, which may itself be too wide."], "caution": "Some of these results are doubtful; see the notes after them.", "structure": {"cell": {"a": 9.74, "b": 9.14, "c": 9.209, "beta": 112.21}, "sites": [["Ba", "2a", 0, 0, 0], ["Au", "2c", 0, 0, 0.5], ["Au", "2d", 0, 0.5, 0.5], ["S", "8j", 0.1579, 0.2494, 0.7262], ["O", "8j", 0.0208, 0.3483, 0.6634], ["O", "8j", 0.1369, 0.1637, 0.8474], ["O", "8j", 0.1583, 0.1515, 0.5909], ["O", "8j", 0.2077, 0.1662, 0.23]], "relaxed_in": "r²SCAN", "starting_structure": "a calculated one from the Materials Project"}, "values": {"gap_slope_with_pressure_meV_per_GPa": 5.9, "gap_slope_with_log_volume_eV": -0.06, "least_direct_gap_slope_with_log_volume_eV": 0.07, "hydrostatic_bulk_modulus_GPa": 10.7}, "ground_state": {"method": "r²SCAN", "program": "dft", "energy_above_hull_meV_per_atom": 0, "band_gap_eV": 2.29, "band_gap_with_spin_orbit_eV": 2.34, "magnetic_order": "none"}, "notes_on_the_results": {"notes": ["With 2% less and more volume (steps of 0.02 in ln V), and the shape and atoms relaxed, the pressure changes by +0.24 and −0.18 GPa, which is a bulk modulus of 10.7 GPa. Each 1% of volume changes a by 0.63%, b by 0.06% and c by 0.58%, and the angles too.", "The r²SCAN gap changes by +1 meV when squeezed and by −2 meV when stretched, so dE/d ln V is −0.06 eV and dE/dP is 5.9 meV per GPa.", "The least direct gap changes by −3 meV when squeezed and by 0 meV when stretched, so its dE/d ln V is 0.07 eV and its dE/dP is −6.4 meV per GPa. The two sides differ, so that slope is rough.", "A slope of under 1 eV in the volume is within the method's error, so even its sign is unsure."]}, "run_times": {"this_property": ["r²SCAN relaxation in a fixed cell, 7 runs (23 atoms, 96 k-points): from 14 s (3 steps) to 33 s (6 steps) on 16 vCPUs (AMD EPYC), summing to 2.7 min.", "r²SCAN single point with band energies, 3 runs (23 atoms): from 11 s (32 k-points, bands at 44 k-points) to 12 s (30 k-points, bands at 37 k-points) on 16 vCPUs (AMD EPYC), summing to 34 s.", "Together these used 52 vCPU-minutes."]}}